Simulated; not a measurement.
{"title": "H* + H* → H₂(g), at two neighbouring rebonded atoms at a step's foot (Si–H and Ge–H) on otherwise Cl-covered Si(001)-2×1 with rebonded SB steps", "sort": "recombinative desorption", "process": "epitaxy on Si from the vapour, or its doping, pretreatment or contamination", "equation": "H* + H* → H₂(g)", "surface": "Cl-covered Si(001)-2×1 with rebonded SB steps: a strip of the top layer, three dimers long, that repeats every eight surface spacings. The steps cross its dimer rows, and the lower terrace's first atoms are bonded to their edges. Each dangling bond bears Cl, except at the reacting site. The site is two neighbouring rebonded atoms at a step's foot (Si and Ge), which each bear H. In the equation, * marks a group on the surface.", "series": [{"series": "recombinative desorption, as the face changes (reaction: H* + H* → H₂(g); crystal: Si; cover of the other sites: Cl; site's atoms: Si and Ge)", "what_changes": "the face", "here": "(001)-2×1 with rebonded SB steps, at two neighbouring rebonded atoms at a step's foot (Si–H and Ge–H)"}, {"series": "recombinative desorption, as the cover of the other sites changes (reaction: H* + H* → H₂(g); crystal: Si; face: (001)-2×1 with rebonded SB steps; at two neighbouring rebonded atoms at a step's foot (Si–H and Ge–H))", "what_changes": "the cover of the other sites", "here": "Cl"}, {"series": "recombinative desorption, as the site's atoms change (reaction: H* + H* → H₂(g); crystal: Si; face: (001)-2×1 with rebonded SB steps; cover of the other sites: Cl; site: two neighbouring rebonded atoms at a step's foot)", "what_changes": "the site's atoms", "here": "at two neighbouring rebonded atoms at a step's foot (Si–H and Ge–H)"}, {"series": "recombinative desorption, as the reaction changes (crystal: Si; face: (001)-2×1 with rebonded SB steps; cover of the other sites: Cl; site: two neighbouring rebonded atoms at a step's foot; site's atoms: Si and Ge)", "what_changes": "the reaction", "here": "H* + H* → H₂(g), at two neighbouring rebonded atoms at a step's foot (Si–H and Ge–H)"}], "method": {"slab": "The slab has 7 atomic layers, and was built at the bulk's r²SCAN+rVV10 lattice constants. Its lowest two layers are held, as is the underside's ending of H. The top's reconstruction and cover were chosen, and weren't tested against others. For this record DFT relaxed all but the 128 held atoms of the slab's 296 (GeSi₂₀₃H₆₆Cl₂₆), in a periodic cell of 15.37 by 30.75 Å at 90° (4.73 nm²) that is 22.5 Å high.", "dft": "Plane-wave PAW DFT in our DFT code, with a cutoff of 510 eV (around which the plane waves fade out), the single k-point (0.25, 0.25), Gaussian smearing of 0.02 eV and a dipole correction. Each gas is one molecule in a box, at the same cutoff. Structures were converged on r²SCAN+rVV10's own forces, to 0.03 eV/Å unless a doubt says otherwise, by our optimiser, in which a learned potential only chooses the next point. Each energy is then a single point with a search for lower electronic states, magnetic ones included. The values in HSE06-D3(BJ), rev-vdW-DF2 and RPBE are such single points on r²SCAN+rVV10's structures, and not those methods' own minima or saddles. RPBE has no dispersion term, so can put a state that dispersion binds, as it does a large adsorbed molecule, far too high.", "search": "Paths were searched with the potential PET-MAD (PET-MAD-S 1.6, learned from r²SCAN without spin), with D3(BJ) added. From 1 choice of reacting atoms it relaxed 95 poses with the bonds half made, tried to climb from 1 of them to saddles, and drove the bonds from 10 other starts, and found 11 paths, repeats included. One of the lowest paths was then tried in DFT. Each saddle has a negative curvature in DFT, and was followed down on both sides. A lower path, or another reaction altogether, may exist.", "zero_point_terms": "They are harmonic, from the vibrations of 9 atoms at and around the reacting bonds, with all the others held. Each is for r²SCAN+rVV10's own states, and needn't suit a method whose value is between others."}, "known_errors": ["This sort of step missed our check against measurements. Against 6 measured barriers to the desorption of H₂ from Si, Ge and diamond, and of HCl and HBr from Ge, with zero-point terms added and the lowest of our mechanisms for each, r²SCAN+rVV10 was off by 0.33 eV on average (15% of their mean size), and too high in 4. On the same structures the error was 0.34 eV (15%) in HSE06-D3(BJ), 0.43 eV (19%) in rev-vdW-DF2, 0.49 eV (21%) in RPBE. Of 8 differences over 0.3 eV between those cases, r²SCAN+rVV10 had the right sign in 8, and was off by 0.63 eV (39%) on average. Most of the references rest on desorption peaks with an assumed prefactor, and are uncertain by about 15%. The largest misses, on diamond, are each for one mechanism. ", "In 94 random steps of this kind, a second search with two to four times the tries found a path more than 0.1 eV lower, or one with no barrier, in 6, where barriers averaged 1.0 eV. Six slower ones hadn't ended, and neither search can find a mechanism that wasn't among its routes.", "On our structures, mostly of non-metals, VASP's single points repeated 133 of r²SCAN+rVV10's barriers to 0.008 eV on average (1% of their mean size), and 159 reaction energies to 0.012 eV (1%). A finer k-mesh moved such values by under 0.01 eV on average (under 1%), and by 0.17 eV at most.", "Energies are electronic ones, extrapolated to no smearing, with no zero-point, thermal or entropy terms and no spin–orbit coupling. They hold for this slab and coverage, and the slab's size wasn't varied for this case."], "reacting_bonds": {"site_and_mechanism": "the two groups join and leave", "bonds_to_form": ["H295–H296"], "bonds_to_break": ["Si23–H295", "Ge24–H296"]}, "outcome": "One saddle was found on the path.", "values": [{"quantity": "barrier", "definition": "The energy of the saddle less that of the surface before the step.", "eV": {"r²SCAN+rVV10": 2.0, "HSE06-D3(BJ)": 2.0, "rev-vdW-DF2": 1.69, "RPBE": 1.74}, "agreement": "The slab's 3 methods with dispersion span 0.31 eV, or 16% of r²SCAN+rVV10's value.", "zero_point_term_to_add_eV": {"r²SCAN+rVV10": -0.09}}, {"quantity": "reverse barrier", "definition": "The energy of the saddle less that of the path's end.", "eV": {"r²SCAN+rVV10": 0.03, "HSE06-D3(BJ)": 0.03, "rev-vdW-DF2": -0.09, "RPBE": 0.0}, "agreement": "The slab's 3 methods with dispersion lie on both sides of zero, and span 0.12 eV.", "zero_point_term_to_add_eV": {"r²SCAN+rVV10": 0.03}}, {"quantity": "largest rise", "definition": "Each method's own largest rise from one state to a later one, between the reactants and the products, among the states that it calculated. In r²SCAN+rVV10 it's from the surface before the step to the products apart.", "eV": {"r²SCAN+rVV10": 2.02, "HSE06-D3(BJ)": 2.05, "rev-vdW-DF2": 1.89, "RPBE": 1.74}, "agreement": "The slab's 3 methods with dispersion span 0.16 eV, or 8% of r²SCAN+rVV10's value.", "zero_point_term_to_add_eV": {"r²SCAN+rVV10": -0.15}}, {"quantity": "reaction energy", "definition": "The energy of the products apart less that of the surface before the step. It's negative where the step releases energy. The surface after is the lowest of 3 relaxed forms.", "eV": {"r²SCAN+rVV10": 2.02, "HSE06-D3(BJ)": 2.05, "rev-vdW-DF2": 1.89, "RPBE": 1.73}, "agreement": "The slab's 3 methods with dispersion agree on the sign, and span 0.16 eV, or 8% of r²SCAN+rVV10's value. RPBE, without dispersion, has the same sign as r²SCAN+rVV10.", "zero_point_term_to_add_eV": {"r²SCAN+rVV10": -0.15}}, {"quantity": "reaction energy before anything leaves", "definition": "The energy of the path's end less that of the surface before the step.", "eV": {"r²SCAN+rVV10": 1.97, "HSE06-D3(BJ)": 1.97, "rev-vdW-DF2": 1.79, "RPBE": 1.74}, "agreement": "The slab's 3 methods with dispersion agree on the sign, and span 0.18 eV, or 9% of r²SCAN+rVV10's value. RPBE, without dispersion, has the same sign as r²SCAN+rVV10.", "zero_point_term_to_add_eV": {"r²SCAN+rVV10": -0.12}}, {"quantity": "desorption energy of what leaves", "definition": "The energy of the products apart less that of the path's end. It includes the surface's relaxation afterwards, and no barrier to it was searched for.", "eV": {"r²SCAN+rVV10": 0.05, "HSE06-D3(BJ)": 0.09, "rev-vdW-DF2": 0.1, "RPBE": -0.01}, "agreement": "The slab's 3 methods with dispersion agree on the sign, and span 0.05 eV.", "zero_point_term_to_add_eV": {"r²SCAN+rVV10": -0.03}}], "rate_constants": {"about": "log₁₀ of rates in s⁻¹ over one saddle at one site, by harmonic transition-state theory. Each takes its method's energies, and r²SCAN+rVV10's quantum vibrations of the atoms that the zero-point terms cover, with those under 50 cm⁻¹ raised to that. The spread is that of the methods with dispersion. It isn't the whole error, since tunnelling, other paths, anharmonic motion and the other atoms' entropy are left out. None is given where a barrier is too low for the theory, or from a molecule that the method binds by under 3kT. They haven't been checked against measurements, and aren't rates of growth or etching.", "tables": [{"of": "From the surface before the step over the saddle.", "rates": [{"celsius": 400, "log10_per_second": {"r²SCAN+rVV10": -0.5, "HSE06-D3(BJ)": -0.4, "rev-vdW-DF2": 1.8, "RPBE": 1.5}, "spread_in_decades": 2.3}, {"celsius": 600, "log10_per_second": {"r²SCAN+rVV10": 2.9, "HSE06-D3(BJ)": 3.0, "rev-vdW-DF2": 4.7, "RPBE": 4.5}, "spread_in_decades": 1.8}, {"celsius": 800, "log10_per_second": {"r²SCAN+rVV10": 5.1, "HSE06-D3(BJ)": 5.2, "rev-vdW-DF2": 6.6, "RPBE": 6.4}, "spread_in_decades": 1.5}, {"celsius": 1000, "log10_per_second": {"r²SCAN+rVV10": 6.6, "HSE06-D3(BJ)": 6.6, "rev-vdW-DF2": 7.8, "RPBE": 7.7}, "spread_in_decades": 1.2}]}]}, "states": {"about": "All of these are r²SCAN+rVV10's, unless a key names another method. An atom's number is its place in the cell, and a bonded neighbour is any atom within about 1.3 times the sum of the covalent radii, which at a saddle can be a mere contact. Energies count from the surface before the step, with any arriving gas far away. An imaginary wavenumber is from DFT's curvature along a direction that the optimiser's model gave, so its size is a lower limit. Stiff vibrations are the harmonic ones above 1300 cm⁻¹, of the atoms around the reacting bonds alone. Bader's charges are left out where their basins were doubtful, and on a slab with covalent bonds between like atoms, where their signs can mislead. Löwdin's are on another scale, and are too positive by the electrons that their orbitals miss, as their mean shows. Atoms' moments are Hirshfeld's. A slab's gap and edges are those of the whole thin slab at its k-points, surface states and underside included, so they aren't the material's own. Those points omit Γ, so they can overstate even the slab's gap, and serve only to compare states. Where a molecule has no bound empty level, its LUMO is a state of its box. The dipole is the whole cell's, and is positive where its positive end is on top.", "in_order": [{"state": "the surface before the step", "is": "a minimum", "energy_eV": 0.0, "lengths_Å": {"H295–H296": 3.8, "Si23–H295": 1.49, "Ge24–H296": 1.53}, "stiff_vibrations_per_cm": [2083, 2180], "bonded_neighbours_Å": {"Si23": "H295 1.49, Si55 2.38, Si54 2.39, Si27 2.50", "Ge24": "H296 1.53, Si55 2.42, Si56 2.43, Si28 2.54", "H295": "Si23 1.49", "H296": "Ge24 1.53"}, "loewdin_charges_e": {"Si23": 0.18, "Ge24": 0.07, "H295": -0.03, "H296": 0.01, "mean of all atoms": 0.04}, "gap_eV": {"r²SCAN+rVV10": 1.32, "HSE06-D3(BJ)": 1.77}, "band_edges_from_the_vacuum_eV": {"r²SCAN+rVV10": {"highest_filled": -6.17, "lowest_empty": -4.85}, "HSE06-D3(BJ)": {"highest_filled": -6.48, "lowest_empty": -4.72}}, "dipole_e_Å": -2.04}, {"state": "the path's start", "is": "a minimum", "energy_eV": 0.0, "lengths_Å": {"H295–H296": 3.79, "Si23–H295": 1.49, "Ge24–H296": 1.53}}, {"state": "the saddle", "is": "a saddle", "energy_eV": 2.0, "lengths_Å": {"H295–H296": 0.79, "Si23–H295": 2.34, "Ge24–H296": 2.37}, "angles_deg": {"Si23–H295–H296": 129, "Ge24–H296–H295": 129}, "imaginary_wavenumber_per_cm": 211, "stiff_vibrations_per_cm": [3500], "bonded_neighbours_Å": {"Si23": "Si55 2.35, Si54 2.38, Si27 2.50", "Ge24": "Si55 2.43, Si56 2.47, Si28 2.59", "H295": "H296 0.79", "H296": "H295 0.79"}, "loewdin_charges_e": {"Si23": 0.09, "Ge24": -0.02, "H295": 0.02, "H296": 0.04, "mean of all atoms": 0.04}, "moments_muB": {"cell": 0.0, "Si23": -0.32, "Ge24": 0.29}, "gap_eV": {"r²SCAN+rVV10": 1.05, "HSE06-D3(BJ)": 1.32}, "dipole_e_Å": -2.05}, {"state": "the path's end", "is": "a minimum", "energy_eV": 1.97, "lengths_Å": {"H295–H296": 0.75, "Si23–H295": 3.03, "Ge24–H296": 3.08}, "stiff_vibrations_per_cm": [4322], "bonded_neighbours_Å": {"Si23": "Si55 2.36, Si54 2.38, Si27 2.50", "Ge24": "Si55 2.43, Si56 2.44, Si28 2.58", "H295": "H296 0.75", "H296": "H295 0.75"}, "loewdin_charges_e": {"Si23": 0.07, "Ge24": 0.01, "H295": 0.03, "H296": 0.04, "mean of all atoms": 0.04}, "moments_muB": {"cell": 0.0, "Si23": -0.54, "Ge24": 0.48}, "gap_eV": {"r²SCAN+rVV10": 1.04, "HSE06-D3(BJ)": 1.36}, "dipole_e_Å": -2.04}, {"state": "the surface after the step", "is": "a minimum", "bonded_neighbours_Å": {"Si23": "Si55 2.36, Si54 2.38, Si27 2.50", "Ge24": "Si55 2.43, Si56 2.44, Si28 2.58"}, "loewdin_charges_e": {"Si23": 0.07, "Ge24": 0.01, "mean of all atoms": 0.04}, "moments_muB": {"cell": 0.0, "Si23": -0.58, "Ge24": 0.52}, "gap_eV": {"r²SCAN+rVV10": 1.03, "HSE06-D3(BJ)": 1.36}, "band_edges_from_the_vacuum_eV": {"r²SCAN+rVV10": {"highest_filled": -6.0, "lowest_empty": -4.97}, "HSE06-D3(BJ)": {"highest_filled": -6.24, "lowest_empty": -4.87}}, "dipole_e_Å": -2.05}, {"state": "the leaving gas", "is": "a molecule of H₂", "lengths_Å": {"H295–H296": 0.74}, "stiff_vibrations_per_cm": [4431], "bonded_neighbours_Å": {"H295": "H296 0.74", "H296": "H295 0.74"}, "loewdin_charges_e": {"H295": 0.04, "H296": 0.04, "mean of all atoms": 0.04}, "homo_lumo_gap_eV": {"r²SCAN+rVV10": 10.91, "HSE06-D3(BJ)": 11.49}}]}, "structures": {"about": "Positions in Å of the reacting groups and the atoms that hold them, with the vacuum along +z. The slab is periodic in its plane, so two bonded atoms may be printed a cell apart. The minima and saddles are r²SCAN+rVV10's.", "the path's start": "Si23 7.70 10.62 13.75; Ge24 11.51 10.61 13.79; Si27 7.74 13.12 13.58; Si28 11.48 13.15 13.59; Si54 5.77 9.88 12.55; Si55 9.59 9.85 12.53; Si56 13.47 9.87 12.54; H295 7.71 10.13 15.15; H296 11.50 10.10 15.23", "the saddle": "Si23 7.73 10.66 13.64; Ge24 11.48 10.59 13.85; Si27 7.74 13.15 13.56; Si28 11.48 13.17 13.59; Si54 5.76 9.86 12.56; Si55 9.61 9.82 12.50; Si56 13.46 9.86 12.56; H295 9.10 10.34 15.52; H296 9.88 10.32 15.57", "the path's end": "Si23 7.69 10.65 13.68; Ge24 11.52 10.61 13.81; Si27 7.74 13.14 13.57; Si28 11.49 13.18 13.59; Si54 5.76 9.87 12.54; Si55 9.59 9.82 12.55; Si56 13.47 9.86 12.53; H295 9.16 10.30 16.31; H296 9.90 10.30 16.41"}, "run_times": ["relaxations with the learned potential PET-MAD and D3(BJ) (296 atoms): 46 s on 8 vCPUs (Intel Xeon).", "search for the step's paths with the learned potential PET-MAD and D3(BJ) (296 atoms): 1,129 s on 16 vCPUs (AMD EPYC).", "r²SCAN+rVV10 relaxation in our DFT code, with the learned potential PET-MAD choosing the steps, 3 runs (294 to 296 atoms): 435 to 1,026 s each on 16 vCPUs (Intel Xeon).", "a run of our DFT code that needed more memory, 5 runs (294 to 296 atoms): 227 to 820 s each on 16 vCPUs (AMD EPYC, Intel Xeon).", "r²SCAN+rVV10 single point in our DFT code, with a search for lower electronic states, 9 runs (294 to 296 atoms): 171 to 2,813 s each on 32 vCPUs (AMD EPYC, Intel Xeon).", "r²SCAN+rVV10 search for saddles and their ends in our DFT code, with the learned potential PET-MAD choosing the steps (296 atoms): 4,714 s on 32 vCPUs (Intel Xeon).", "r²SCAN+rVV10 relaxation in our DFT code, with the learned potential PET-MAD choosing the steps, 2 runs (294 atoms): 691 to 1,273 s each on 32 vCPUs (Intel Xeon).", "r²SCAN+rVV10 relaxation of a molecule in our DFT code, with the learned potential PET-MAD choosing the steps (2 atoms): 41 s on 8 vCPUs (Intel Xeon).", "r²SCAN+rVV10 single point of a molecule in our DFT code, with a search for lower electronic states (2 atoms): 50 s on 8 vCPUs (Intel Xeon).", "rev-vdW-DF2 single point of a molecule in our DFT code, with a search for lower electronic states (2 atoms): 24 s on 8 vCPUs (Intel Xeon).", "RPBE single point of a molecule in our DFT code, with a search for lower electronic states (2 atoms): 15 s on 8 vCPUs (Intel Xeon).", "HSE06-D3(BJ) single point of a molecule in our DFT code, with a search for lower electronic states (2 atoms): 20 s on 8 vCPUs (Intel Xeon).", "rev-vdW-DF2 single point in our DFT code, with a search for lower electronic states (296 atoms): 293 s on 32 vCPUs (AMD EPYC 9755).", "RPBE single point in our DFT code, with a search for lower electronic states (296 atoms): 227 s on 16 vCPUs (AMD EPYC).", "HSE06-D3(BJ) single point in our DFT code, with a search for lower electronic states (296 atoms): 1,326 s on 32 vCPUs (Intel Xeon).", "rev-vdW-DF2 single points on 3 structures in our DFT code, with a search for lower electronic states (296 atoms): 1,304 s on 32 vCPUs (Intel Xeon).", "RPBE single points on 3 structures in our DFT code, with a search for lower electronic states (296 atoms): 1,718 s on 32 vCPUs (Intel Xeon).", "HSE06-D3(BJ) single points on 3 structures in our DFT code, with a search for lower electronic states (296 atoms): 7,148 s on 32 vCPUs (AMD EPYC 9755).", "r²SCAN+rVV10 force constants by finite differences in our DFT code, 3 runs (294 to 296 atoms): 5,744 to 17,283 s each on 32 vCPUs (Intel Xeon).", "r²SCAN+rVV10 force constants by finite differences in our DFT code (2 atoms): 45 s on 8 vCPUs (Intel Xeon).", "r²SCAN+rVV10 force constants by finite differences in our DFT code (296 atoms): 2,165 s on 16 vCPUs (AMD EPYC)."]}